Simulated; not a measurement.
{"formula": "HfZrCo2Sb2", "space_group": "Pm", "property": "refractive index and optical absorption", "method": {"name": "r²SCAN by independent particles, moved to HSE06's gap, without excitons, local fields, phonons or spin–orbit coupling", "program": "dft", "known_error": "In our tests on 54 crystals with direct gaps over 1.2 eV, it missed the refractive index measured below the gap by 3% on average, while Abbe numbers were about a quarter too high, and absorption near the edge was often only half the measured."}, "notes": ["If p, d or f levels of Sb form a band edge, spin–orbit coupling mixes them, which can brighten a weak or forbidden transition, though not one that parity forbids.", "The onsets share the error of HSE06's gap. In our tests on eight compounds of Cr, Fe, Co or Ni without moments, HSE06's gap was always wider than the measured one, by 0.5 to 2.3 eV, about as much as it lay above plain r²SCAN's.", "Coordinates of k are in the reciprocal axes of the conventional cell.", "The remaining notes are on the crystal's structure and ground state.", "The gap in r²SCAN is typically 20 to 30% too narrow, by our tests."], "caution": "Some of these results are doubtful; see the notes after them.", "values": {"refractive_index_at_long_wavelengths": 3.99, "electronic_permittivity": 15.9, "refractive_index_at_589_nm": 5.24, "birefringence_at_long_wavelengths": 0.0, "birefringence_at_589_nm": 0.002, "abbe_number": null, "onset_of_direct_absorption_at_1_per_μm_eV": 2.23, "onset_above_band_gap_eV": 0.72, "onset_of_direct_absorption_at_10_per_μm_eV": 2.32, "direct_absorption_at_589_nm_per_μm": 0.14, "efficiency_of_an_ideal_solar_cell_0.5_μm_thick_by_direct_absorption_percent": 12.1}, "structure": {"cell": {"a": 8.552, "b": 4.275, "c": 12.828, "beta": 109.47}, "sites": [["Hf", "1a", 0, 0, 0], ["Hf", "1a", 0.25, 0, 0.4999], ["Hf", "1a", 0.5, 0, 0.9996], ["Hf", "1b", 0.125, 0.5, 0.7499], ["Zr", "1a", 0.7501, 0, 0.5], ["Zr", "1b", 0.3749, 0.5, 0.2497], ["Zr", "1b", 0.6252, 0.5, 0.75], ["Zr", "1b", 0.8751, 0.5, 0.2501], ["Co", "1a", 0.1876, 0, 0.8749], ["Co", "1a", 0.4367, 0, 0.3751], ["Co", "1a", 0.6878, 0, 0.8756], ["Co", "1a", 0.9387, 0, 0.3754], ["Co", "1b", 0.0622, 0.5, 0.124], ["Co", "1b", 0.3116, 0.5, 0.6249], ["Co", "1b", 0.5618, 0.5, 0.1238], ["Co", "1b", 0.8138, 0.5, 0.6256], ["Sb", "1a", 0.1249, 0, 0.2497], ["Sb", "1a", 0.3737, 0, 0.7499], ["Sb", "1a", 0.6246, 0, 0.2491], ["Sb", "1a", 0.8769, 0, 0.7509], ["Sb", "1b", 0.0017, 0.5, 0.5007], ["Sb", "1b", 0.2496, 0.5, 0.999], ["Sb", "1b", 0.4987, 0.5, 0.5001], ["Sb", "1b", 0.75, 0.5, 0.9999]], "relaxed_in": "r²SCAN", "starting_structure": "a calculated one from the Open Quantum Materials Database"}, "ground_state": {"method": "r²SCAN", "program": "dft", "energy_above_hull_meV_per_atom": 0, "magnetic_order": "none"}, "notes_on_the_results": {"notes": ["Every transition is moved up by 0.24 eV, which makes the least direct gap 1.51 eV, as in HSE06. That is also its band gap.", "The transition across r²SCAN's least direct gap, at the zone-boundary point k = (0, 0, 0.5), is forbidden or nearly so: its Kane energy 2|p|²/m is under 0.01 eV. The first transition at that point whose mean Kane energy is 1 eV or more lies 0.90 eV higher.", "Direct absorption that is under 1 per μm, but can still matter in a thick piece, begins at the least direct gap of 1.51 eV.", "Up to 9 eV, the mean ε₂, smoothed by 0.1 eV, has peaks of 31 at 3.4 eV and 6.7 at 8.3 eV.", "Light of 589 nm lies above the direct gap, so the index there is the real part of a complex one, which we haven't tested and which can change fast with the wavelength. The mean index rises by 0.7535 from 656 to 486 nm, for an Abbe number of 5.7, which doesn't count, since the crystal absorbs at or near those wavelengths.", "Sunlight (AM1.5G) offers 28.5 mA/cm² above the band gap of 1.51 eV, of which a film 500 nm thick on a mirror, with no reflection at its front, absorbs 11.1. With only the radiative loss of a perfect absorber with that gap, a film's efficiency would be 12.1%."]}, "run_times": {"this_property": ["HSE06 single point with band energies (24 atoms, 50 k-points, bands at 8 k-points): 2.0 min on 32 vCPUs (AMD EPYC).", "r²SCAN single point with independent-particle optics (24 atoms, 48 k-points, 24-point k-mesh for the optics, 371 bands, k·p interpolation between the k-points): 8.8 min on 4 vCPUs (Intel Xeon).", "r²SCAN single point with independent-particle optics (24 atoms, 48 k-points, 1 k-point for the optics, 113 empty bands): 67 s on 16 vCPUs (AMD EPYC).", "Together these used 1.9 vCPU-hours."]}}